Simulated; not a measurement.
{"material": "NbB2", "structure_type": "space group P6/mmm", "space_group": "P6/mmm (191)", "method": "Plane-wave PAW DFT, on a perfect, fully ordered crystal. r²SCAN, PBEsol and RPBE each relaxed it at 0 K within its space group, and searched its primitive cell for a lower electronic or magnetic state. Each keeps its own lattice. The main method is r²SCAN, whose lattice and moments any further method takes, with no such search. Spin–orbit coupling is left out unless it's named. The linearised Boltzmann equation was solved with harmonic phonons and their couplings from density-functional perturbation theory. It leaves out thermal expansion, anharmonicity, defects, and scattering by other electrons or by spins. A mean resistivity is that of the mean conductivity. A mean free path is the Fermi surface's ρλ over the resistivity, unless it's weighted by the current.", "lab_check": "This method missed its lab check. At room temperature the main method differed from the measured phonon-limited resistivities of 10 compounds by a factor of 1.6 on average (7 too low). Studies of one compound can differ by 70%. It differed from 16 less certain values, most of which include defects' resistance, by a factor of 1.9 on average (15 too low).", "conventional_cell_by_method": {"r²SCAN": {"a_A": 3.1021, "c_A": 3.3231}, "PBEsol": {"a_A": 3.0958, "c_A": 3.2882}, "RPBE": {"a_A": 3.1237, "c_A": 3.342}}, "primitive_cell_in_r²SCAN": {"vectors_A": [[3.1021, 0.0, 0.0], [-1.5511, 2.6865, 0.0], [0.0, 0.0, 3.3231]], "fractional_sites": [["Nb", 0.0, 0.0, 0.0], ["B", 0.3333, 0.6667, 0.5], ["B", 0.6667, 0.3333, 0.5]]}, "by_method": {"r²SCAN": {"resistivity_uohm_cm": {"295 K": {"along a": 9.79, "along c": 9.71, "mean": 9.77}, "373 K": {"along a": 13.3, "along c": 13.2, "mean": 13.3}, "673 K": {"along a": 26.2, "along c": 25.6, "mean": 26.0}}, "at_295_K": {"mean_free_path_nm": {"along a": 6.22, "along c": 6.05}, "current_weighted_mean_free_path_nm": {"along a": 6.84, "along c": 6.71}}, "on_the_0_K_Fermi_surface": {"electron_phonon_coupling": 0.81, "transport_coupling": {"along a": 0.771, "along c": 0.822}, "log_mean_phonon_meV": 29.9, "squared_plasma_energy_eV2": {"along a": 73.3, "along c": 78.9}}}, "PBEsol": {"resistivity_uohm_cm": {"295 K": {"along a": 8.45, "along c": 8.21, "mean": 8.37}, "373 K": {"along a": 11.6, "along c": 11.2, "mean": 11.4}, "673 K": {"along a": 22.9, "along c": 22.0, "mean": 22.6}}, "at_295_K": {"mean_free_path_nm": {"along a": 7.25, "along c": 7.1}, "current_weighted_mean_free_path_nm": {"along a": 7.92, "along c": 7.8}}, "on_the_0_K_Fermi_surface": {"electron_phonon_coupling": 0.691, "transport_coupling": {"along a": 0.657, "along c": 0.694}, "log_mean_phonon_meV": 32.9, "squared_plasma_energy_eV2": {"along a": 70.7, "along c": 76.7}}}, "RPBE": {"resistivity_uohm_cm": {"295 K": {"along a": 9.89, "along c": 9.84, "mean": 9.87}, "373 K": {"along a": 13.5, "along c": 13.3, "mean": 13.4}, "673 K": {"along a": 26.5, "along c": 26.0, "mean": 26.3}}, "at_295_K": {"mean_free_path_nm": {"along a": 6.25, "along c": 6.11}, "current_weighted_mean_free_path_nm": {"along a": 6.8, "along c": 6.7}}, "on_the_0_K_Fermi_surface": {"electron_phonon_coupling": 0.742, "transport_coupling": {"along a": 0.71, "along c": 0.752}, "log_mean_phonon_meV": 30.0, "squared_plasma_energy_eV2": {"along a": 67.3, "along c": 71.8}}}, "r²SCAN with spin–orbit coupling": {"resistivity_uohm_cm": {"295 K": {"along a": 9.91, "along c": 9.76, "mean": 9.86}, "373 K": {"along a": 13.5, "along c": 13.2, "mean": 13.4}, "673 K": {"along a": 26.5, "along c": 25.8, "mean": 26.3}}, "at_295_K": {"mean_free_path_nm": {"along a": 6.19, "along c": 6.04}, "current_weighted_mean_free_path_nm": {"along a": 6.82, "along c": 6.68}}, "on_the_0_K_Fermi_surface": {"electron_phonon_coupling": 0.81, "transport_coupling": {"along a": 0.772, "along c": 0.822}, "log_mean_phonon_meV": 29.9, "squared_plasma_energy_eV2": {"along a": 72.6, "along c": 78.5}}}}, "mean_resistivity_at_295_K": {"range_across_methods_as_percent_of_their_mean": 16.0, "over_copper's_in_the_same_functional": {"r²SCAN": 5.89, "PBEsol": 5.16, "RPBE": 5.29, "r²SCAN with spin–orbit coupling": 5.94}}, "convergence_in_r²SCAN_at_295_K": {"meshes": {"electrons": [20, 20, 16], "phonons": [5, 5, 4], "scattering": [20, 20, 16]}, "compared_with": {"electrons": [35, 35, 24], "phonons": [7, 7, 6], "scattering": [28, 28, 24]}, "largest_change_of_the_resistivity_along_an_axis_percent": 0.2}, "run_times": ["r²SCAN relaxation of the crystal, with a search for lower electronic states, in the DFT code (3 atoms): 16 s on 32 vCPUs (AMD EPYC).", "PBEsol relaxation of the crystal, with a search for lower electronic states, in the DFT code (3 atoms): 13 s on 32 vCPUs (AMD EPYC).", "RPBE relaxation of the crystal, with a search for lower electronic states, in the DFT code (3 atoms): 36 s on 32 vCPUs (Intel Xeon).", "r²SCAN phonons and phonon-limited resistivity, in the DFT code, 3 runs (3 atoms): 142 to 972 s each on 32 vCPUs (AMD EPYC, Intel Xeon).", "PBEsol phonons and phonon-limited resistivity, in the DFT code, 2 runs (3 atoms): 121 to 158 s each on 32 vCPUs (AMD EPYC).", "RPBE phonons and phonon-limited resistivity, in the DFT code, 2 runs (3 atoms): 183 to 277 s each on 32 vCPUs (Intel Xeon).", "r²SCAN with spin–orbit coupling phonons and phonon-limited resistivity, in the DFT code, 2 runs (3 atoms): 450 to 539 s each on 32 vCPUs (AMD EPYC)."]}